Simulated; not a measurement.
{"series": "Responses to fields and strains: Fluorite oxides with 3 Ca on cation sites and 3 anion vacancies, in a cell of 32 formula units, stress-free", "what_changes": "the host", "about": "These values are gathered from the members' own records, and the series may have further members that aren't given here. A pair of members is compared in the methods that have both. The methods disagree on it if two put it in opposite orders, each by more than any stated margin, and it's otherwise too close to tell if one is within that margin. Signs are counted likewise. A percentage is null where the mean size is within the margin. Agreement between methods doesn't show that they're right.", "quantities": [{"quantity": "the polar phase's mean static permittivity", "methods_and_checks": ["DFT, for one domain at 0 K, from structures that the learned potential PET-MAD proposed. Each functional has its own relaxations. Against measurements, the static permittivity of stress-free cells in r²SCAN+rVV10 had errors of −31 to +145% (8 values) in HfO2 and its alloys and −11 to +27% (6 values) in ZrO2 and its alloys."], "members": [{"member": "Hf0.5Zr0.5O2", "note": "In r²SCAN and HSE06 the polar cell lies 25 to 28% of the way from the pure phase to the tetragonal phase, so its piezoelectric constants can be far from an undistorted one's. Of two searches for the stress-free polar phase, before any neutral vacancy was added, the less distorted cell was kept, which lay 24% of the way to another phase or variant. The other, at 41%, was 36 meV per formula unit lower in r²SCAN+rVV10. In HSE06 the polar cell would deform if it were wholly free, so its permittivity is only that of a held cell. The polar phase's ions don't respond linearly to fields of ±1 MV/cm in r²SCAN+rVV10, so its linear values may hold only for much smaller ones.", "r²SCAN+rVV10": 28.8, "r²SCAN": 28.8, "PBEsol": 27.8}, {"member": "HfO2", "note": "In every method the polar cell lies 32 to 35% of the way from the pure phase to the tetragonal phase, so its piezoelectric constants can be far from an undistorted one's. Of two searches for the stress-free polar phase, before any neutral vacancy was added, the less distorted cell was kept, which lay 32% of the way to another phase or variant. The other, at 37%, was 10 meV per formula unit lower in r²SCAN+rVV10. The polar phase's ions don't respond linearly to fields of ±1 MV/cm in r²SCAN+rVV10, so its linear values may hold only for much smaller ones.", "r²SCAN+rVV10": 24.8, "r²SCAN": 24.7, "PBEsol": 26.1, "HSE06": 25.8}, {"member": "ZrO2", "note": "In every method the polar cell lies 27 to 42% of the way from the pure phase to the tetragonal phase, so its piezoelectric constants can be far from an undistorted one's.", "r²SCAN+rVV10": 27.4, "PBEsol": 28.8, "LDA": 26.9, "HSE06": 39.5}]}, {"quantity": "the polar phase's e33, in C/m²", "methods_and_checks": ["DFT, for one domain at 0 K, from structures that the learned potential PET-MAD proposed. Each functional has its own relaxations. Signs are for an axis along the polarisation, as counted from the fluorite structure. This quantity wasn't checked against measurements in HfO2 or ZrO2."], "members": [{"member": "Hf0.5Zr0.5O2", "note": "In r²SCAN and HSE06 the polar cell lies 25 to 28% of the way from the pure phase to the tetragonal phase, so its piezoelectric constants can be far from an undistorted one's. Of two searches for the stress-free polar phase, before any neutral vacancy was added, the less distorted cell was kept, which lay 24% of the way to another phase or variant. The other, at 41%, was 36 meV per formula unit lower in r²SCAN+rVV10. In HSE06 the polar cell would deform if it were wholly free. The polar phase's ions don't respond linearly to fields of ±1 MV/cm in r²SCAN+rVV10, so its linear values may hold only for much smaller ones.", "r²SCAN": -0.77}, {"member": "HfO2", "note": "In every method the polar cell lies 32 to 35% of the way from the pure phase to the tetragonal phase, so its piezoelectric constants can be far from an undistorted one's. Of two searches for the stress-free polar phase, before any neutral vacancy was added, the less distorted cell was kept, which lay 32% of the way to another phase or variant. The other, at 37%, was 10 meV per formula unit lower in r²SCAN+rVV10. The polar phase's ions don't respond linearly to fields of ±1 MV/cm in r²SCAN+rVV10, so its linear values may hold only for much smaller ones.", "r²SCAN": -0.45, "PBEsol": -0.33, "HSE06": -0.32}, {"member": "ZrO2", "note": "In every method the polar cell lies 27 to 42% of the way from the pure phase to the tetragonal phase, so its piezoelectric constants can be far from an undistorted one's.", "PBEsol": -0.77, "LDA": -0.97, "HSE06": 3.4}]}, {"quantity": "the polar phase's d33 with its plane clamped, in pm/V", "methods_and_checks": ["DFT, for one domain at 0 K, from structures that the learned potential PET-MAD proposed. Each functional has its own relaxations. Signs are for an axis along the polarisation, as counted from the fluorite structure. This quantity wasn't checked against measurements in HfO2 or ZrO2."], "members": [{"member": "Hf0.5Zr0.5O2", "note": "In r²SCAN and HSE06 the polar cell lies 25 to 28% of the way from the pure phase to the tetragonal phase, so its piezoelectric constants can be far from an undistorted one's. Of two searches for the stress-free polar phase, before any neutral vacancy was added, the less distorted cell was kept, which lay 24% of the way to another phase or variant. The other, at 41%, was 36 meV per formula unit lower in r²SCAN+rVV10. In HSE06 the polar cell would deform if it were wholly free. The polar phase's softest strain has a modulus of 36 GPa in r²SCAN+rVV10, 27 GPa in r²SCAN and 52 GPa in PBEsol, so the constants d that involve it are uncertain. The polar phase's ions don't respond linearly to fields of ±1 MV/cm in r²SCAN+rVV10, so its linear values may hold only for much smaller ones.", "r²SCAN": -2.08, "PBEsol": -1.84}, {"member": "HfO2", "note": "In every method the polar cell lies 32 to 35% of the way from the pure phase to the tetragonal phase, so its piezoelectric constants can be far from an undistorted one's. Of two searches for the stress-free polar phase, before any neutral vacancy was added, the less distorted cell was kept, which lay 32% of the way to another phase or variant. The other, at 37%, was 10 meV per formula unit lower in r²SCAN+rVV10. The polar phase's ions don't respond linearly to fields of ±1 MV/cm in r²SCAN+rVV10, so its linear values may hold only for much smaller ones.", "r²SCAN": -0.72, "PBEsol": -0.19, "HSE06": 0.1}, {"member": "ZrO2", "note": "In every method the polar cell lies 27 to 42% of the way from the pure phase to the tetragonal phase, so its piezoelectric constants can be far from an undistorted one's. The polar phase's softest strain has a modulus of 60 GPa in r²SCAN+rVV10, 57 GPa in PBEsol, 59 GPa in LDA and 32 GPa in HSE06, so the constants d that involve it are uncertain.", "LDA": -2.71, "HSE06": 13.57}]}, {"quantity": "the tetragonal phase's mean static permittivity", "methods_and_checks": ["DFT, for one domain at 0 K, from structures that the learned potential PET-MAD proposed. Each functional has its own relaxations. Against measurements, the static permittivity of stress-free cells in r²SCAN+rVV10 had errors of −31 to +145% (8 values) in HfO2 and its alloys and −11 to +27% (6 values) in ZrO2 and its alloys."], "members": [{"member": "Hf0.5Zr0.5O2", "note": "In r²SCAN+rVV10 it's nearer to the cubic phase than to the tetragonal one. In every method the tetragonal cell has distorted with the cell's own period, and only 22 to 33% of the Hf and Zr that could have eight bonds keep them. That can halve its permittivity.", "r²SCAN+rVV10": 25.3, "r²SCAN": 26.6, "PBEsol": 26.7, "LDA": 26.0, "HSE06": 25.0}, {"member": "HfO2", "note": "In r²SCAN+rVV10 it's nearer to the cubic phase than to the tetragonal one. In every method the tetragonal cell has distorted with the cell's own period, and only 22 to 33% of the Hf and Zr that could have eight bonds keep them. That can halve its permittivity. In r²SCAN+rVV10 the tetragonal cell would deform if it were wholly free, so its permittivity is only that of a held cell. The other methods weren't tested for that.", "PBEsol": 25.1, "LDA": 25.9, "HSE06": 23.4}, {"member": "ZrO2", "note": "In r²SCAN, PBEsol and HSE06 the tetragonal cell has distorted with the cell's own period, and only 72 to 77% of the Hf and Zr that could have eight bonds keep them. That can halve its permittivity. The other methods are in a less distorted form.", "r²SCAN+rVV10": 34.9, "r²SCAN": 37.6, "PBEsol": 36.9, "LDA": 33.6, "HSE06": 34.9}]}, {"quantity": "the monoclinic phase's mean static permittivity", "methods_and_checks": ["DFT, for one domain at 0 K, from structures that the learned potential PET-MAD proposed. Each functional has its own relaxations. Against measurements, the static permittivity of stress-free cells in r²SCAN+rVV10 had errors of −31 to +145% (8 values) in HfO2 and its alloys and −11 to +27% (6 values) in ZrO2 and its alloys."], "members": [{"member": "Hf0.5Zr0.5O2", "r²SCAN+rVV10": 17.8, "r²SCAN": 18.2, "PBEsol": 18.7, "LDA": 17.7, "HSE06": 17.6}, {"member": "HfO2", "r²SCAN+rVV10": 16.5, "r²SCAN": 16.9, "PBEsol": 17.5, "LDA": 16.6, "HSE06": 16.4}, {"member": "ZrO2", "r²SCAN+rVV10": 19.0, "r²SCAN": 19.5, "PBEsol": 19.9, "LDA": 18.6, "HSE06": 18.8}], "agreement": {"margin": 0.2, "all methods": {"on_each_member's_sign": {"agree": 3, "disagree": 0}, "on_each_pair's_order": {"agree": 3, "disagree": 0}}, "r²SCAN against r²SCAN+rVV10": {"on_each_member's_sign": {"agree": 3, "disagree": 0}, "on_each_pair's_order": {"agree": 3, "disagree": 0}, "mean_difference": 0.433, "mean_absolute_difference_as_percent_of_the_mean_size": 2.4, "mean_absolute_difference_in_changes_between_members_as_percent_of_their_mean_size": 4.0}, "PBEsol against r²SCAN+rVV10": {"on_each_member's_sign": {"agree": 3, "disagree": 0}, "on_each_pair's_order": {"agree": 3, "disagree": 0}, "mean_difference": 0.933, "mean_absolute_difference_as_percent_of_the_mean_size": 5.3, "mean_absolute_difference_in_changes_between_members_as_percent_of_their_mean_size": 4.0}, "LDA against r²SCAN+rVV10": {"on_each_member's_sign": {"agree": 3, "disagree": 0}, "on_each_pair's_order": {"agree": 3, "disagree": 0}, "mean_difference": -0.133, "mean_absolute_difference_as_percent_of_the_mean_size": 1.1, "mean_absolute_difference_in_changes_between_members_as_percent_of_their_mean_size": 20.0}, "HSE06 against r²SCAN+rVV10": {"on_each_member's_sign": {"agree": 3, "disagree": 0}, "on_each_pair's_order": {"agree": 3, "disagree": 0}, "mean_difference": -0.167, "mean_absolute_difference_as_percent_of_the_mean_size": 0.9, "mean_absolute_difference_in_changes_between_members_as_percent_of_their_mean_size": 4.0}}}]}